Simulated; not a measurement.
{"title": "Cl₂ breaking the Ge–Si back bond of (*Ge)(*Si)(*SiH)GeH, on Si₀.₅Ge₀.₅(100)-(2×1), with one H on each dimer atom, at site 5", "sort": "cleavage of a back bond", "process": "chemical etching, by neutral molecules or atoms in a vacuum, with no ions, light or solvent", "equation": "(*Ge)(*Si)(*SiH)GeH + Cl₂(g) → (*Ge)(*SiH)GeHCl + *SiCl", "notation": "A star marks an atom that is bound to the rest of the solid, a dot a dangling bond, and (g) one molecule or atom in the gas.", "surface": "Si₀.₅Ge₀.₅(100)-(2×1), with one H on each dimer atom.", "molecules": ["Cl₂, chlorine"], "series": [{"series": "A molecule breaks one of a surface atom's bonds (the proton's relay: none; the surface: Si₀.₅Ge₀.₅(100)-(2×1), with one H on each dimer atom; the site: 5; the bond: to *Si (a back bond); the atom's end groups: H; the atom's bonds to the solid: 3)", "what_changes": "the etchant", "here": "Cl₂"}, {"series": "A molecule breaks one of a surface atom's bonds (the etchant: Cl₂; the proton's relay: none; the surface: Si₀.₅Ge₀.₅(100)-(2×1), with one H on each dimer atom; the site: 5; the atom's end groups: H; the atom's bonds to the solid: 3; the kind of bond: one to the solid)", "what_changes": "the bond", "here": "to *Si (a back bond)"}, {"series": "A molecule breaks one of a surface atom's bonds (the etchant: Cl₂; the proton's relay: none; the atom's end groups: H; the atom's bonds to the solid: 3; the kind of bond: one to the solid)", "what_changes": "the surface and its site, and where an atom has unlike bonds the one that breaks", "here": "Si₀.₅Ge₀.₅(100)-(2×1), with one H on each dimer atom; site 5; (*Ge)(*Si)(*SiH)GeH; bond to *Si (a back bond)"}], "method": {"slab": "The slab was cut from the bulk crystal, with 7 atomic layers and an H-capped back. The lowest 2 layers and their H are held. For this record DFT relaxed all but the 32 held atoms of the slab's 80 (Ge₂₈Si₂₈H₂₄), in a periodic cell of 11.07 by 11.07 Å at 90° (1.22 nm²) that is 25 Å high. The cell's sides and the held atoms' places were set beforehand, with our DFT code, another plane-wave PAW code.", "dft": "Plane-wave PAW DFT in VASP 6.6.1, with a cutoff of 500 eV, a 2×2 mesh of k-points shifted from Γ by 0.5 and 0.5 of a step, Gaussian smearing of 0.01 eV and a dipole correction. Each gas is one molecule in a box, at the same cutoff. The PAW datasets are VASP's Cl_h, Ge_GW, Ge_d, H_GW and Si, whose projectors are applied in real space on slabs. Of an element's two, the one with the d shell as valence is for its atoms in the bonds that the search named, those that leave, those bound to N, O or F before the step, and a gas's. Structures were converged on r²SCAN+rVV10's own forces, to 0.03 eV/Å unless a doubt says otherwise, by our optimiser, in which a learned potential only chooses the next point. Each energy is then a single point from a fresh start, with its total moment held at a whole number. Where a closed shell on a slab had orbitals that polarise easily, or a narrow gap, a start with opposed moments was tried too, and a triplet if that won, if the gap was narrow or, in r²SCAN+rVV10, if one atom had filled and empty levels close together. A molecule with a small gap was tried at other total moments. Other methods began from r²SCAN+rVV10's moments, and on a slab kept an open shell's total. The lowest state is given, and that search can miss a lower one. The values in HSE06-D3(BJ), rev-vdW-DF2 and RPBE are such single points on r²SCAN+rVV10's structures, and not those methods' own minima or saddles. RPBE has no dispersion term, so can put a state that dispersion binds, as it does a large adsorbed molecule, far too high. Short launches in RPBE start each run, seed its spins, and print the charges of r²SCAN+rVV10's orbitals, which they then hold still. Their energies and forces, of which VASP can warn, aren't used. HSE06's exact exchange is on VASP's coarser grid (PRECFOCK = Fast), which by an estimate puts about 1% of such cases off by 0.02 to 0.05 eV, or over 10% of a small value.", "search": "Paths were searched with the potential PET-MAD (PET-MAD-S 1.6, learned from r²SCAN without spin), with D3(BJ) added. From 1 choice of reacting atoms it relaxed 80 poses with the bonds half made, tried to climb from 16 of them to saddles, and drove the bonds from 26 other starts, and found 0 paths. A path, or another reaction altogether, may exist. Beside those counts, a second search from 40 new starts, with another learned potential, offered DFT no further path. Paths that begin after some other reaction were refused. That was so for 3 of the first search's tries, so another reaction may come first. Products with no other broken bond were also sought from every side of the bond. A further try sought open lines along which to lead the etchant to the bond, but none looked promising in PET-MAD, so DFT followed none.", "zero_point_terms": "They are harmonic, from the vibrations of 12 atoms at and around the reacting bonds, with all the others held. DFT's are from central differences of 0.03 Å, which soften the turning of an X–H, so that a free H₂'s or HF's reads up to about 200i cm⁻¹. "}, "known_errors": ["Where 17 saddles from the same search were set against experiments, mostly for small molecules on silicon and metals, r²SCAN+rVV10's energy from the gas was off by 0.38 eV on average (70% of their mean size), and too low in 16. Against seven measured activation energies of eliminations from silanes, halodisilanes and germanes in the gas, r²SCAN+rVV10 with zero-point terms was off by 0.18 eV on average (8%), and missed our mark on the changes between like reactions (0.28 eV off, or about 100% of their mean size). On those molecules ωB97M-V (7%) and CCSD(T) (5%) met our marks. The highest step of one atom's removal didn't predict the measured activation energies of eight whole etches of Si and SiO₂, and missed our mark. Three of those, all by halogens or their atoms, had a stage for which no path to a stable product was found, and the other five were off by 0.8 eV on average (about 80%). These checks, and any counts of repeated searches, are from calculations in our DFT code, another code. The quickest 26 of 28 steps that were searched afresh in both codes had the same sort of outcome, though in one a search found only a part of the path. Their r²SCAN+rVV10 barriers and other energies differed by a mean 0.018 eV (under 2%), and by at most 0.05 eV but for two reaction energies (0.13 and 0.28 eV), whose searches probably found different products. The other 2 weren't compared.", "In a random 44 steps with a whole barrier, a harder search from another seed moved that by a mean 0.04 eV (3%), and lowered no highest saddle by over 0.05 eV, but in two it found only a barrier 0.3 or 0.5 eV (5 or 48%) higher. Of eight with a partial or stray path, it lowered one by 1.05 eV (75% of those barriers' mean). Of 11 with no barrier, it gave a saddle in one. ", "Energies are electronic ones, extrapolated to no smearing, with no zero-point, thermal or entropy terms and no spin–orbit coupling. They hold for this slab and coverage, and the slab's size wasn't varied for this case."], "doubts": ["In this step both of the molecule's halves form new bonds. A step in which one atom is taken and the rest escapes as a radical wasn't searched, and may be easier.", "The alloy is one random arrangement, with each layer half Ge and every dimer Si–Ge, whereas Ge gathers at a real face."], "reacting_bonds": {"mechanism_searched": "The reacting Ge atom gains Cl, and the Si atom from which it parts gains Cl.", "where_the_product's_search_began": "directly", "bonds_to_form": ["Ge54–Cl81", "Si43–Cl82"], "bonds_to_break": ["Cl81–Cl82", "Ge54–Si43"]}, "outcome": "No path for this step was found, so the barrier is unknown. The search ended thus: “The search with the potential found no path.” The product is the lowest that a separate search with the potential found, relaxed by DFT.", "values": [{"quantity": "barrier", "definition": "No path was found.", "eV": null}, {"quantity": "reaction energy", "definition": "The energy of the surface after the step less that of the reactants apart. It's negative where the step releases energy.", "eV": {"r²SCAN+rVV10": -1.96, "HSE06-D3(BJ)": -1.88, "rev-vdW-DF2": -1.89, "RPBE": -1.1}, "agreement": "The slab's 3 methods with dispersion agree on the sign, and span 0.08 eV, or 4% of r²SCAN+rVV10's value. RPBE, without dispersion, has the same sign as r²SCAN+rVV10.", "zero_point_term_to_add_eV": {"r²SCAN+rVV10": 0.03}}], "states": {"about": "All of these are r²SCAN+rVV10's, unless a key names another method. An atom's number is its place in the cell, and a bonded neighbour is any atom within about 1.3 times the sum of the covalent radii, which at a saddle can be a mere contact. Energies count from the surface before the step, with any arriving gas far away. Stiff vibrations are the harmonic ones above 1300 cm⁻¹, of the atoms around the reacting bonds alone. A slab's gap and edges are those of the whole thin slab at its k-points, surface states and underside included, so they aren't the material's own. Those points omit Γ, so they can overstate even the slab's gap, and serve only to compare states. Where a molecule has no bound empty level, its LUMO is a state of its box. The dipole is the whole cell's, and is positive where its positive end is on top. Bader's charges are left out where their basins were doubtful, and on a slab with covalent bonds between like atoms, where their signs can mislead. Hirshfeld's are on another scale, and are usually several times smaller. ", "in_order": [{"state": "the surface before the step", "is": "a minimum", "lengths_Å": {"Ge54–Si43": 2.4}, "stiff_vibrations_per_cm": [2058, 2154, 2158], "bonded_neighbours_Å": {"Si43": "Si51 2.34, Si35 2.36, Si34 2.39, Ge54 2.40", "Ge54": "H78 1.54, Si43 2.40, Si55 2.46, Ge46 2.44"}, "hirshfeld_charges_e": {"Si43": 0.0, "Ge54": 0.06}, "gap_eV": {"r²SCAN+rVV10": 1.68, "HSE06-D3(BJ)": 2.07}, "band_edges_from_the_vacuum_eV": {"r²SCAN+rVV10": {"highest_filled": -5.06, "lowest_empty": -3.38}, "HSE06-D3(BJ)": {"highest_filled": -5.26, "lowest_empty": -3.19}}, "dipole_e_Å": 0.01}, {"state": "the arriving gas", "is": "a molecule of Cl₂", "lengths_Å": {"Cl81–Cl82": 1.99}, "bonded_neighbours_Å": {"Cl81": "Cl82 1.99", "Cl82": "Cl81 1.99"}, "hirshfeld_charges_e": {"Cl81": 0.0, "Cl82": 0.0}, "homo_lumo_gap_eV": {"r²SCAN+rVV10": 3.5, "HSE06-D3(BJ)": 4.8}}, {"state": "the surface after the step", "is": "a minimum", "energy_eV": -1.96, "lengths_Å": {"Ge54–Cl81": 2.2, "Si43–Cl82": 2.13, "Cl81–Cl82": 3.18, "Ge54–Si43": 3.99}, "stiff_vibrations_per_cm": [2023, 2155, 2187], "bonded_neighbours_Å": {"Si43": "Cl82 2.13, Si34 2.34, Si51 2.34, Si35 2.42", "Ge54": "H78 1.55, Cl81 2.20, Si55 2.40, Ge46 2.58", "Cl81": "Ge54 2.20", "Cl82": "Si43 2.13"}, "hirshfeld_charges_e": {"Si43": 0.1, "Ge54": 0.15, "Cl81": -0.16, "Cl82": -0.05}, "gap_eV": {"r²SCAN+rVV10": 1.69, "HSE06-D3(BJ)": 2.1}, "band_edges_from_the_vacuum_eV": {"r²SCAN+rVV10": {"highest_filled": -5.53, "lowest_empty": -3.84}, "HSE06-D3(BJ)": {"highest_filled": -5.74, "lowest_empty": -3.64}}, "dipole_e_Å": -0.29}]}, "structures": {"about": "Positions in Å of the reacting groups and the atoms that hold them, with the vacuum along +z. The minima and saddles are r²SCAN+rVV10's. The slab is periodic in its plane, so two bonded atoms may be printed a cell apart.", "the surface before the step": "Si34 5.54 8.31 12.65; Si35 2.77 11.06 12.37; Si43 4.08 9.78 13.85; Ge46 1.29 6.99 13.94; Si51 4.99 11.52 15.12; Ge54 2.27 8.88 15.13; Si55 0.51 10.59 15.08; H78 2.67 8.54 16.58", "the surface after the step": "Si34 5.68 8.32 12.47; Si35 2.73 10.90 12.51; Si43 4.38 9.72 13.83; Ge46 1.19 7.10 14.14; Si51 5.04 11.54 15.15; Ge54 1.12 8.89 15.99; Si55 0.07 10.87 15.15; H78 0.07 8.24 16.92; Cl81 2.55 9.57 17.52; Cl82 4.14 8.10 15.19"}, "run_times": ["search for the step's paths with the learned potential PET-MAD and D3(BJ), 2 runs (82 atoms): 1,563 to 4,903 s each on 16 vCPUs (AMD EPYC, Intel Xeon).", "starts for a second search with the learned potential PET-MAD and D3(BJ), 2 runs (82 atoms): 153 to 362 s each on 8 vCPUs (AMD EPYC, Intel Xeon).", "searches for saddles and their ends with a learned potential, and not DFT, 2 runs (82 atoms): 45 to 126 s each on one shared H100.", "search for the lowest product with the learned potential PET-MAD and D3(BJ) (82 atoms): 152 s on 16 vCPUs (AMD EPYC).", "r²SCAN+rVV10 relaxation in VASP, with the learned potential PET-MAD choosing the steps, 7 runs (80 to 82 atoms): 278 to 1,202 s each on 32 vCPUs (AMD EPYC, Intel Xeon).", "r²SCAN+rVV10 single point in VASP, after a rough start in RPBE, 10 runs (80 to 82 atoms): 232 to 2,013 s each on 32 vCPUs (AMD EPYC, Intel Xeon).", "r²SCAN+rVV10 relaxation of a molecule in VASP, with the learned potential PET-MAD choosing the steps (2 atoms): 92 s on 8 vCPUs (AMD EPYC).", "r²SCAN+rVV10 single point of a molecule in VASP, after a rough start in RPBE (2 atoms): 130 s on 8 vCPUs (AMD EPYC).", "rev-vdW-DF2 single point of a molecule in VASP, after a rough start in RPBE (2 atoms): 137 s on 8 vCPUs (AMD EPYC).", "RPBE single point of a molecule in VASP, after a rough start in RPBE (2 atoms): 50 s on 8 vCPUs (AMD EPYC).", "HSE06-D3(BJ) single point of a molecule in VASP, after a rough start in RPBE (2 atoms): 31 s on 8 vCPUs (AMD EPYC).", "rev-vdW-DF2 single point in VASP, after a rough start in RPBE, 6 runs (80 to 82 atoms): 304 to 1,176 s each on 16 vCPUs (AMD EPYC, Intel Xeon).", "RPBE single point in VASP, after a rough start in RPBE, 6 runs (80 to 82 atoms): 134 to 326 s each on 16 vCPUs (AMD EPYC).", "HSE06-D3(BJ) single point in VASP, after a rough start in RPBE, 6 runs (80 to 82 atoms): 952 to 4,922 s each on 32 vCPUs (AMD EPYC, Intel Xeon).", "r²SCAN+rVV10 force constants by finite differences in VASP, 6 runs (80 to 82 atoms): 3,546 to 7,121 s each on 32 vCPUs (AMD EPYC, Intel Xeon).", "r²SCAN+rVV10 force constants by finite differences in VASP (2 atoms): 271 s on 8 vCPUs (AMD EPYC).", "r²SCAN+rVV10 search for saddles and their ends in VASP, with the learned potential PET-MAD choosing the steps (82 atoms): 10,765 s on 32 vCPUs (AMD EPYC).", "search for open lines to the bond with the learned potential PET-MAD and D3(BJ) (82 atoms): 257 s on 16 vCPUs (Intel Xeon).", "search for an intact product with the learned potential PET-MAD and D3(BJ) (82 atoms): 273 s on 16 vCPUs (AMD EPYC)."]}